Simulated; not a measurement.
{"material": "amorphous Zr₈₁Hf₁₉ oxide", "family": "amorphous high-κ oxides", "design": {"base": "Zr", "second": "Hf", "second_percent": 19, "third": null, "third_percent": 0, "fourth": null, "fourth_percent": 0, "nitrogen": 0}, "nominal_atomic_percent": {"Hf": 6.33, "O": 66.67, "Zr": 27.0}, "method": "One cell of this glass, which learned potentials quenched from the melt and DFT then relaxed. One cell's values scatter about the glass's. Springs kept the hot anions from pairing. So fast a quench leaves more disorder than a real glass has, and the composition may really crystallise or unmix. VASP then calculated the cells in r²SCAN+rVV10 at one k-point, without spin. A cell counts as relaxed if no force is over 0.15 eV/Å. A learned potential proposes how the ions follow a strain or a field, and directions in which it slides are pinned. That can leave one cell's modulus a fifth too high. The moduli are Voigt's averages, an upper bound. Neighbours are counted within 1.32 times the cation's usual distance to its three nearest anions, and their means are over the cations. The mean bond length averages each kind of bond's median. The formation energy is from the elements' crystals and molecules, whose runs had their own cutoff and k-meshes, with no correction. The electrons' responses are plain r²SCAN's. The spectrum is of independent electrons on a finer mesh, with the empty bands raised by HSE06's shift. Tauc's line is fitted where α is 30,000 to 200,000 per cm, and no gap is given where it ends well below the cells' lowest transitions. The index is at 633 nm, from ε∞ in a finite field, with that spectrum's dispersion.", "check_against_measurements": {"summary": "Against measurements on dense films and bulk glasses of oxides and oxynitrides, this method's mean error, and its root-mean-square error in a change, were: density 1% low and 5% (45 cases); Young's modulus 18% low and 21% (29 cases); index 1% high and 3% (34 cases); dielectric constant κ 3% low and 37% (76 cases); Tauc gap 13% low and 23% (31 cases, and 1 with no value). Over amorphous materials of all sorts, they were 1% high and 2% for 50 bond lengths, and 1% high and 13% for 53 coordination numbers. No formation energy or thermal conductivity was compared.", "properties": {"density": {"bar": "met", "least_change_taken_as_resolved": "12%"}, "Young's modulus": {"bar": "missed, with an error in a change of 21% (23% among films), against a bar of 11% and 64% for predicting no change", "least_change_taken_as_resolved": "26%"}, "refractive index": {"bar": "missed, with an error in a change of 4.1% among films, against a bar of 3.5% and 19% for predicting no change", "least_change_taken_as_resolved": "7%"}, "dielectric constant κ": {"bar": "missed, with an error in a change of 37% (45% among films), against a bar of 15% and 90% for predicting no change", "least_change_taken_as_resolved": "57%"}, "Tauc gap": {"bar": "missed, with an error in a change of 23%, against a bar of 9% and 39% for predicting no change", "least_change_taken_as_resolved": "26%"}, "mean bond length": {"bar": "missed, with an error in a change of 2.7% among films, against a bar of 2% and 22% for predicting no change", "least_change_taken_as_resolved": "4%"}, "mean coordination number": {"bar": "missed, with an error in a change of 13% (15% among films), against a bar of 10% and 69% for predicting no change", "least_change_taken_as_resolved": "17%"}}}, "known_limit": "In the comparison with measurements, five of nine films with much La or Zr had a calculated κ of 1.6 to 1.8 times the measured one, though two of LaLuO₃ had a third too little. So a rise in κ that comes from adding either may not be real.", "atoms_in_the_cell": {"Hf": 7, "O": 68, "Zr": 27}, "density_g_per_cm3": 6.169, "youngs_modulus_gpa": 110.454, "mean_coordination": 6.382, "mean_bond_length_angstrom": 2.124, "formation_energy_ev_per_atom": -3.662, "bulk_modulus_gpa": 106.229, "shear_modulus_gpa": 41.627, "failures": [], "structure_from_the_learned_potential": {"cubic_cell_side_angstrom": 10.944, "positions_angstrom": {"Hf": [[0.079, 6.592, 6.444], [6.939, 2.959, 4.069], [8.685, 6.584, 3.79], [5.998, 10.834, 3.494], [4.264, 2.572, 1.37], [8.209, 1.285, 1.066], [10.08, 1.423, 4.21]], "O": [[5.255, 7.127, 1.22], [0.227, 9.324, 0.871], [7.553, 1.118, 3.031], [10.06, 1.163, 10.864], [2.216, 9.45, 3.343], [10.317, 6.145, 2.604], [6.058, 10.912, 7.704], [6.684, 5.095, 0.883], [7.782, 2.672, 7.349], [6.642, 6.786, 4.135], [1.038, 2.006, 4.039], [7.854, 4.723, 3.078], [9.924, 1.99, 2.289], [6.891, 8.16, 7.438], [9.283, 8.504, 3.788], [6.367, 9.637, 4.979], [9.621, 10.935, 8.24], [3.687, 5.748, 2.635], [6.179, 4.058, 5.421], [1.945, 7.227, 6.776], [8.501, 3.24, 0.557], [9.999, 3.443, 8.58], [6.082, 1.564, 0.685], [2.095, 5.265, 9.168], [4.266, 0.833, 2.756], [1.703, 7.216, 2.063], [5.212, 6.104, 6.694], [6.22, 9.868, 10.229], [0.856, 10.151, 6.405], [4.14, 4.067, 0.053], [5.962, 1.394, 5.141], [5.45, 3.502, 2.74], [8.836, 2.942, 4.815], [8.451, 10.232, 0.867], [8.122, 7.087, 1.695], [7.61, 1.319, 9.559], [4.163, 8.474, 6.937], [3.336, 9.17, 0.75], [4.528, 4.839, 8.713], [2.316, 3.278, 1.895], [1.006, 10.556, 9.435], [10.849, 10.511, 3.773], [3.966, 10.376, 9.159], [6.709, 7.256, 9.856], [8.901, 0.216, 5.611], [0.135, 4.488, 0.775], [8.911, 8.521, 9.894], [6.635, 4.339, 9.416], [1.276, 2.874, 9.953], [8.007, 5.249, 7.47], [1.44, 4.811, 4.359], [9.541, 5.646, 5.328], [10.545, 6.504, 8.425], [6.038, 9.424, 2.144], [2.371, 1.741, 7.548], [0.393, 4.615, 6.825], [3.365, 10.671, 5.36], [3.682, 1.534, 10.533], [4.156, 7.265, 9.39], [10.831, 2.113, 6.278], [3.034, 4.227, 6.963], [9.073, 5.47, 10.145], [0.609, 7.998, 4.862], [4.038, 7.939, 4.354], [4.943, 2.351, 8.116], [9.48, 7.999, 6.752], [1.798, 0.75, 1.44], [3.342, 2.226, 4.996]], "Zr": [[5.364, 8.773, 8.735], [5.357, 5.694, 10.421], [0.202, 4.828, 9.56], [5.772, 7.887, 5.654], [4.347, 1.232, 6.388], [10.039, 10.111, 10.359], [1.727, 3.335, 5.72], [6.056, 4.356, 7.363], [2.54, 8.79, 5.473], [3.446, 6.293, 7.731], [5.525, 0.818, 9.717], [9.396, 3.911, 6.538], [1.64, 5.178, 2.481], [5.815, 5.578, 2.603], [8.238, 3.304, 9.513], [8.919, 5.189, 1.193], [0.577, 2.324, 0.92], [3.112, 3.328, 9.025], [0.613, 0.681, 7.686], [9.991, 9.457, 5.473], [3.61, 7.918, 2.276], [2.439, 0.62, 3.576], [0.275, 8.608, 2.704], [8.466, 7.099, 8.543], [7.888, 0.672, 7.4], [7.136, 8.568, 0.663], [2.593, 10.613, 10.702]]}}, "structure_relaxed_by_dft": {"cubic_cell_side_angstrom": 10.892, "positions_angstrom": {"Hf": [[0.117, 6.55, 6.365], [6.873, 2.948, 4.038], [8.697, 6.558, 3.733], [5.906, 10.765, 3.58], [4.188, 2.531, 1.381], [8.104, 1.229, 1.063], [10.04, 1.471, 4.178]], "O": [[5.276, 7.103, 1.253], [0.386, 9.429, 0.782], [7.409, 1.112, 3.016], [9.964, 1.181, 10.749], [2.27, 9.434, 3.335], [10.273, 5.896, 2.603], [5.902, 10.826, 7.658], [6.652, 5.049, 0.909], [7.704, 2.62, 7.269], [6.668, 6.775, 4.128], [1.008, 2.164, 3.927], [7.792, 4.688, 3.09], [9.814, 1.929, 2.241], [6.896, 8.151, 7.436], [9.373, 8.484, 3.716], [6.475, 9.605, 5.051], [9.524, 10.844, 8.099], [3.644, 5.751, 2.615], [6.047, 4.056, 5.356], [1.925, 7.256, 6.824], [8.378, 3.17, 0.536], [9.943, 3.291, 8.498], [6.01, 1.55, 0.672], [2.09, 5.209, 9.127], [4.228, 0.846, 2.768], [1.659, 7.229, 2.075], [5.232, 6.105, 6.712], [6.183, 9.797, 10.226], [0.915, 10.193, 6.369], [4.107, 4.017, 0.037], [5.971, 1.383, 5.214], [5.383, 3.482, 2.718], [8.768, 2.944, 4.771], [8.463, 10.145, 0.888], [8.15, 7.029, 1.688], [7.527, 1.22, 9.467], [4.155, 8.433, 6.935], [3.352, 9.115, 0.766], [4.521, 4.818, 8.685], [2.273, 3.339, 1.872], [0.972, 10.525, 9.326], [0.052, 10.556, 3.776], [3.895, 10.287, 9.175], [6.681, 7.201, 9.825], [8.881, 0.231, 5.508], [0.089, 4.41, 0.691], [8.899, 8.441, 9.864], [6.615, 4.292, 9.378], [1.247, 2.79, 9.86], [7.968, 5.195, 7.413], [1.447, 4.961, 4.441], [9.528, 5.592, 5.284], [10.497, 6.486, 8.351], [6.036, 9.383, 2.207], [2.375, 1.746, 7.493], [0.409, 4.584, 6.893], [3.488, 10.605, 5.305], [3.604, 1.508, 10.496], [4.117, 7.213, 9.39], [10.797, 2.144, 6.178], [3.095, 4.226, 6.897], [9.03, 5.379, 10.04], [0.669, 7.995, 4.837], [4.069, 7.912, 4.369], [4.919, 2.336, 8.13], [9.454, 7.951, 6.662], [1.82, 0.809, 1.48], [3.286, 2.19, 4.963]], "Zr": [[5.324, 8.715, 8.723], [5.34, 5.651, 10.385], [0.177, 4.765, 9.407], [5.79, 7.85, 5.646], [4.301, 1.224, 6.415], [9.972, 10.084, 10.236], [1.736, 3.384, 5.675], [6.004, 4.312, 7.318], [2.564, 8.778, 5.5], [3.426, 6.262, 7.712], [5.438, 0.781, 9.691], [9.338, 3.876, 6.487], [1.556, 5.196, 2.498], [5.779, 5.547, 2.632], [8.176, 3.189, 9.432], [8.857, 5.089, 1.158], [0.531, 2.334, 0.895], [3.121, 3.296, 9.035], [0.573, 0.777, 7.674], [10.012, 9.44, 5.467], [3.612, 7.885, 2.297], [2.387, 0.675, 3.596], [0.359, 8.735, 2.66], [8.431, 7.042, 8.498], [7.743, 0.604, 7.253], [7.107, 8.505, 0.694], [2.486, 10.515, 10.705]]}}, "run_times": ["melt and quench on the learned potential PET-MAD-S 1.6 (with VASP's single points, to correct its pressure), 3 runs (99 atoms): 5,859 to 12,877 s each on 4 vCPUs (AMD EPYC).", "r²SCAN+rVV10 relaxation in VASP, 6 runs (99 to 102 atoms): 316 to 995 s each on 16 vCPUs (AMD EPYC, Intel Xeon).", "r²SCAN response to a field in VASP, 4 runs (99 to 102 atoms): 1,379 to 2,149 s each on 16 vCPUs (AMD EPYC, Intel Xeon).", "r²SCAN+rVV10 force constants in VASP, 4 runs (99 to 102 atoms): 480 to 807 s each on 16 vCPUs (AMD EPYC, Intel Xeon).", "r²SCAN+rVV10 elastic constants in VASP, 6 runs (99 to 102 atoms): 892 to 1,606 s each on 16 vCPUs (AMD EPYC, Intel Xeon).", "HSE06 levels in VASP, 4 runs (99 to 102 atoms): 186 to 292 s each on 16 vCPUs (AMD EPYC, Intel Xeon).", "r²SCAN optical spectrum in VASP, 4 runs (99 to 102 atoms): 581 to 999 s each on 16 vCPUs (AMD EPYC, Intel Xeon).", "melt and quench on the learned potential PET-MAD-S 1.6, 3 runs (99 to 102 atoms): 3,690 to 4,208 s each on 4 vCPUs (Intel Xeon)."]}